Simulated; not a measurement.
{"formula": "C8H7Br2NO", "space_group": "P2_1/c", "property": "spin–orbit splittings at the band edges", "method": {"name": "r²SCAN with spin–orbit coupling", "program": "dft", "known_error": "In our tests on 11 semiconductors with no atom heavier than tellurium, r²SCAN's split-off energies were typically 5% under the measured ones (in Carrier and Wei, arXiv:cond-mat/0403409), while its gaps are usually too narrow, and its spin splittings have had only one test against measurement (Sakano et al., arXiv:1205.3005)."}, "notes": ["The bands, and so the gap, were made self-consistent with spin–orbit coupling, with no atom moved.", "The crystal has an inversion, which with time reversal keeps every level twofold, so no band's spins are split.", "Coordinates of k are in the reciprocal axes of the conventional cell.", "The remaining notes are on the crystal's structure and ground state.", "In a crystal of molecules, the gap in r²SCAN+rVV10 was typically 35 to 45% narrower than by G₀W₀ in our tests."], "values": {"r²SCAN_gap_without_the_coupling_eV": 2.22, "r²SCAN_gap_with_the_coupling_eV": 2.22, "valence_top_at": "zone-boundary point k = (0.5, 0, 0)", "conduction_bottom_at": "near k = (0.46, 0.42, −0.04)", "valence_spin_splitting_meV": 0, "valence_spin_splitting_coefficient_α_eV_Å": 0, "conduction_spin_splitting_meV": 0, "conduction_spin_splitting_coefficient_α_eV_Å": 0}, "structure": {"cell": {"a": 8.896, "b": 10.035, "c": 9.561, "beta": 91.15}, "sites": [["C", "4e", 0.1222, 0.073, 0.3369], ["C", "4e", 0.1681, 0.5347, 0.9157], ["C", "4e", 0.1774, 0.2004, 0.3652], ["C", "4e", 0.2515, 0.7305, 0.573], ["C", "4e", 0.2733, 0.5192, 0.0262], ["C", "4e", 0.2789, 0.2169, 0.4742], ["C", "4e", 0.3208, 0.6365, 0.1072], ["C", "4e", 0.3332, 0.1101, 0.5577], ["H", "4e", 0.1228, 0.6325, 0.8923], ["H", "4e", 0.1419, 0.2148, 0.803], ["H", "4e", 0.1289, 0.7341, 0.5738], ["H", "4e", 0.2841, 0.6978, 0.4687], ["H", "4e", 0.2912, 0.6578, 0.6498], ["H", "4e", 0.4664, 0.0488, 0.7168], ["H", "4e", 0.4707, 0.2223, 0.689], ["O", "4e", 0.4169, 0.6295, 0.2023], ["N", "4e", 0.4362, 0.1298, 0.6599], ["Br", "4e", 0.0193, 0.5513, 0.3129], ["Br", "4e", 0.3539, 0.1097, 0.0109]], "relaxed_in": "r²SCAN+rVV10", "starting_structure": "a measured one from the Crystallography Open Database"}, "ground_state": {"method": "r²SCAN+rVV10", "program": "dft", "energy_above_hull_meV_per_atom": 274, "magnetic_order": "none"}, "notes_on_the_results": {"notes": ["Without the coupling, neither edge is a threefold level that lies clear of the other bands, so no split-off energy is given.", "The remaining notes are on the crystal's structure and ground state.", "Its volume ends 5% smaller than in the measured structure from which it began. The calculation leaves out thermal and zero-point expansion."]}, "run_times": {"this_property": ["r²SCAN single point, 2 runs (76 atoms): 14 s (16 k-points) and 16 s (54 k-points) on 16 vCPUs.", "r²SCAN single point with band energies, 3 runs (76 atoms, 16 k-points): from 21 s (bands at 25 k-points) to 42 s (bands at 61 k-points) on 16 vCPUs (Intel Xeon), summing to 94 s.", "r²SCAN+SOC single point with band energies (76 atoms, 16 k-points, with a search for the band edges over many further k-points): 53 s on 16 vCPUs (AMD EPYC).", "Together these used 47 vCPU-minutes."]}}